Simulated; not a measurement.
{"formula": "Bi4Te3Se3", "space_group": "R3m", "property": "piezoelectric response", "method": {"name": "r²SCAN+rVV10, from the Berry phases and stresses of strained cells, the Born charges and the vibrations at Γ, at 0 K, with the response to a field in r²SCAN", "program": "dft", "known_error": "In our tests of r²SCAN on three crystals like wurtzite, d₃₃ was 2 to 20% from the measured one, and a soft crystal's coefficients, or those whose electrons' and atoms' parts largely cancel, can be much further off."}, "notes": ["The coefficients are the independent ones of one domain, in Voigt's notation, with x along a and y in the plane of a and b. e is for a held strain, and d for a free crystal. Both change sign in the inverted crystal.", "The remaining notes are on the crystal's structure and ground state.", "The ground state's two gaps alone don't show whether spin–orbit coupling has inverted the bands.", "Without spin–orbit coupling, the gap in r²SCAN+rVV10 of a compound of Pb, Bi or Po can be far wider than the real one, as it is in PbTe and Bi₂Te₃.", "With spin–orbit coupling a gap in r²SCAN+rVV10 is usually too narrow, unless the bands are inverted, so it needn't be nearer the real one than the gap without."], "caution": "Some of these results are doubtful; see the notes after them.", "values": {"largest_longitudinal_e_C_per_m2": 0.26, "largest_longitudinal_d_pC_per_N": 8.4, "largest_shear_d_pC_per_N": 15.0, "size_of_hydrostatic_d_pC_per_N": 6.6, "largest_longitudinal_g_mV_m_per_N": 48.1, "largest_thickness_coupling_k2_percent": 1.1, "largest_shear_thickness_coupling_k2_percent": 0.4, "largest_clamped_film_e31f_C_per_m2": 0.27, "largest_harvesting_figure_GPa": 0.1, "e_C_per_m2": {"e15": -0.14, "e22": -0.12, "e31": -0.09, "e33": -0.24}, "d_pC_per_N": {"d15": -12.5, "d22": -4.1, "d31": 0.6, "d33": -7.7}, "elastic_constants_GPa": {"C11": 78.4, "C12": 21.2, "C13": 18.7, "C33": 33.6, "C44": 17.1, "C14": 8.9}}, "structure": {"cell": {"a": 4.264, "c": 60.932}, "sites": [["Bi", "3a", 0, 0, 0], ["Bi", "3a", 0, 0, 0.1012], ["Bi", "3a", 0, 0, 0.4961], ["Bi", "3a", 0, 0, 0.6054], ["Te", "3a", 0, 0, 0.1919], ["Te", "3a", 0, 0, 0.6957], ["Te", "3a", 0, 0, 0.9095], ["Se", "3a", 0, 0, 0.3024], ["Se", "3a", 0, 0, 0.4101], ["Se", "3a", 0, 0, 0.7985]], "relaxed_in": "r²SCAN+rVV10", "starting_structure": "a calculated one from the Materials Project"}, "ground_state": {"method": "r²SCAN+rVV10", "program": "dft", "energy_above_hull_meV_per_atom": 1, "magnetic_order": "none"}, "notes_on_the_results": {"notes": ["The longitudinal e is largest in size along (x, y, z) = (0.00, 0.73, 0.68), at −0.26 C/m². Of that, −0.04 comes from the electrons with the atoms held, and −0.22 from the atoms' shifts, to which the vibration at 73 cm⁻¹ (49% Se, 38% Bi and 13% Te, by kinetic energy) gives −0.13.", "A plate's most nearly longitudinal thickness vibration has a coupling k² of up to 1.1%, with the plate's normal along c. Along it, the static permittivity with the cell held is 17.9, and the stiffness against stretching is 34 GPa. A shear thickness vibration's k² is up to 0.4%, with the normal along a. Its motion is along (x, y, z) = (0.00, −0.48, 0.88), with an e of 0.18 C/m² in size and a stiffness at zero field of 12.2 GPa. The static permittivity along that normal is 84.3.", "In a film that its substrate holds in the plane, the transverse coefficient e₃₁,f, which is the charge on its faces for a stretch in the plane, is up to 0.27 C/m² in size, with the film's normal along (x, y, z) = (0.00, 1.00, 0.05). With that normal, e₃₁,f is +0.27 C/m² for a stretch along (x, y, z) = (1.00, 0.00, 0.00), against +0.05 for one across that. Of the +0.27, +0.09 comes from the electrons with the atoms held, and +0.18 from the atoms' shifts, which follow the vibration at 73 cm⁻¹ (49% Se, 38% Bi and 13% Te, by kinetic energy). The harvesting figure e₃₁,f²/ε is up to 0.10 GPa, with the normal along (x, y, z) = (0.00, 0.99, 0.11), where the film's relative permittivity is 83.6.", "In size, the largest longitudinal d is 8.4 pC/N, along (x, y, z) = (0.00, 0.74, 0.68). The largest voltage coefficient g of a plate with electrodes on its faces, which is d over the free crystal's permittivity, both along its normal, is 48.1 mV m/N, along c. The largest shear coefficient of any cut is 15.0 pC/N in size, with the field along a, and the shear in a plane that contains the field. The hydrostatic coefficient, which is the polarisation that an equal pressure on all sides gives, is 6.6 pC/N in size. For a field along the polar axis, in whichever sense gives the larger result, the least of the three principal strain coefficients is −0.6 pC/N. That is no further from zero than its error of 0.8 pC/N, so its sign isn't settled.", "A run warned that its k-mesh is coarse for the Berry phase, since the states at two neighbouring points overlap by only 0.69. So e and the figures that follow from it may be off, by an amount that we haven't tested.", "The lowest vibration at Γ, at 15 cm⁻¹, is too near zero to tell whether the crystal would distort.", "Spin–orbit coupling more than halves the gap in r²SCAN+rVV10, so these values, which leave it out, may be far off."]}, "run_times": {"this_property": ["r²SCAN+rVV10 finite-difference Γ-point phonons with their ground state (10 atoms, 169 k-points): 2.2 min on 16 vCPUs (AMD EPYC).", "r²SCAN DFPT permittivity and Born charges with their ground state (10 atoms, 169 k-points, further k-points of its own for the field's response): 2.0 min on 16 vCPUs (AMD EPYC).", "r²SCAN+rVV10 single point with Berry-phase polarisation, 5 runs (10 atoms, 11×11×11 k-mesh): 53 s to 2.2 min each on 16 vCPUs (AMD EPYC), summing to 8.9 min.", "Together these used 3.5 vCPU-hours."]}}